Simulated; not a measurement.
{"formula": "MnSc3N4", "space_group": "Cmmm", "property": "relaxed structure and formation energy", "method": {"name": "r²SCAN", "program": "dft", "known_error": "On magnetic metals in our tests, it missed measured formation enthalpies by 0.08 eV per atom and volumes by 2% on average. Its competing phases and elements may have used any of our builds. Put on one zero, their energies agreed within 0.13 meV per atom in nine of ten, but about one magnetic run in fifty ended in another state."}, "notes": ["A learned potential took the relaxation's first steps, and DFT finished it. No distortion of lower symmetry was looked for, except any that an order of spins or orbitals brings, so the crystal may be unstable against one.", "The hull is built from a list of measured and predicted phases of these elements, in the same method. Most of those were relaxed by a learned potential and then loosely by DFT, which in a few left the potential's cell as it was.", "In our tests the cohesive energies of 22 transition metals missed by 0.4 eV per atom on average, and a compound carries its elements' errors in proportion.", "The states at the Fermi level are averaged over about 0.1 eV.", "A label such as Sc1 counts that element's sites, in the structure's order.", "Our list of phases has no other structure of this formula, so none was compared.", "r²SCAN can give a metal moments that are too large, or that the real one lacks, and can choose the wrong order."], "caution": "Some of these results are doubtful; see the notes after them.", "structure": {"cell": {"a": 6.325, "b": 8.639, "c": 3.192}, "sites": [["Mn", "2a", 0, 0, 0], ["Sc", "2b", 0.5, 0, 0], ["Sc", "4f", 0.25, 0.25, 0.5], ["N", "4h", 0.2549, 0, 0.5], ["N", "4i", 0, 0.2394, 0]], "relaxed_in": "r²SCAN", "before_relaxation": {"source": "a calculated one from the Alexandria database", "space_group": "Cmmm", "cell": {"a": 6.191, "b": 8.783, "c": 3.129}, "sites": [["Mn", "2a", 0, 0, 0], ["Sc", "2b", 0.5, 0, 0], ["Sc", "4f", 0.25, 0.25, 0.5], ["N", "4h", 0.237, 0, 0.5], ["N", "4i", 0, 0.2449, 0]]}}, "values": {"formation_energy_eV_per_atom": -1.711, "energy_above_hull_meV_per_atom": 70, "cohesive_energy_eV_per_atom": 6.02, "band_gap_eV": 0.0, "states_at_fermi_level_per_eV_per_atom": 0.08, "unenhanced_sommerfeld_coefficient_mJ_per_K2_per_mol_of_atoms": 0.19, "density_g_per_cm3": 4.68, "volume_Å3_per_atom": 10.9, "magnetic_order": "antiferromagnetic", "kind_of_order_is_decided_in_this_method": true, "net_moment_μB_per_formula_unit": 0.0, "dimensions_of_bonding": 3, "is_polar": false, "nearest_neighbours_Å": {"Mn–N": 2.07, "Sc–N": 2.16}, "neighbours": {"Mn": "6 N (2 at 2.07 and 4 at 2.27 Å) and 10 Sc (8 at 3.12 and 2 at 3.16 Å) [MnN₆ octahedron]", "Sc1": "6 N (4 at 2.22 and 2 at 2.25 Å), 10 Sc (8 at 3.12 and 2 at 3.19 Å) and 2 Mn at 3.16 Å [ScN₆ octahedron]", "Sc2": "6 N (2 at 2.16 and 4 at 2.25 Å), 4 Mn at 3.12 Å and 8 Sc (4 at 3.12, 2 at 3.16 and 2 at 3.19 Å) [ScN₆ octahedron]", "N1": "4 Sc (2 at 2.16 and 2 at 2.22 Å) and 2 Mn at 2.27 Å", "N2": "1 Mn at 2.07 Å and 5 Sc at 2.25 Å"}, "shortest_distances_of_other_pairs_Å": {"Mn–Mn": 3.19}, "lowest_mixture_of_other_formulas": [{"formula": "ScN", "space_group": "Fm-3m", "share_of_atoms": 0.75, "formation_energy_eV_per_atom": -2.18, "structure_is_from": "the Materials Project"}, {"formula": "MnN", "space_group": "Fm-3m", "share_of_atoms": 0.25, "formation_energy_eV_per_atom": -0.587, "structure_is_from": "the Materials Project"}], "energy_above_that_mixture_meV_per_atom": 70}, "notes_on_the_results": {"notes": ["Through its 6 N, Mn shares edges with 2 Mn and 10 Sc, and corners with 6 Sc. Through its 6 N, Sc1 shares edges with 2 Mn and 10 Sc, and corners with 6 Mn. Through its 6 N, Sc2 shares edges with 4 Mn and 8 Sc, and corners with 6 Sc (Sc–N–Sc 175 to 178°).", "The formation energy is relative to antiferromagnetic δ-Mn (lower in r²SCAN than its usual form), hcp Sc (ferromagnetic in r²SCAN, unlike the real metal; the moments lower that metal by about 40 meV per Sc atom) and N₂ molecules.", "It has no gap, as the valence and conduction bands overlap, by at least 0.45 eV.", "Its bands, in r²SCAN, touch or overlap only slightly, and that functional can close a real gap."]}, "run_times": {"relaxation_and_ground_state": ["The learned potential PET-OMat, first guess at the structure, which DFT may not use (8 atoms): 9 s on 4 vCPUs (AMD EPYC).", "r²SCAN single point, 8 runs (8 atoms, spin-polarised): from 6 s (120 k-points) to 17 s (768 k-points, light settings) on 4 vCPUs (AMD EPYC), summing to 1.8 min.", "r²SCAN single point, 12 runs (spin-polarised): from 7 s (16 atoms, 288 k-points, light settings) to 33 s (32 atoms, 192 k-points, light settings) on 16 vCPUs (AMD EPYC), summing to 3.3 min.", "r²SCAN relaxation, 4 runs (spin-polarised): from 11 s (8 atoms, 432 k-points, 8 steps) to 20 s (16 atoms, 216 k-points, 6 steps) on 16 vCPUs (AMD EPYC), summing to 62 s.", "r²SCAN single point with band energies, 3 runs (16 atoms, 480 k-points, spin-polarised): from 10 s (bands at 8 k-points) to 47 s (bands at 729 k-points) on 16 vCPUs (AMD EPYC), summing to 84 s.", "Together these used 99 vCPU-minutes."]}}